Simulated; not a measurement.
{"formula": "BaSb2O6", "space_group": "Fddd", "property": "effective masses", "method": {"name": "r²SCAN without spin–orbit coupling or phonons, as the bare bands' conductivity masses, averaged over each edge's carriers at 300 K", "program": "The DFT code and BoltzTraP2 26.3.1", "known_error": "We have no test on bands as narrow as its holes', whose masses depend strongly on the functional, and whose real carriers often hop as small polarons, while in our tests the electrons' masses of 12 semiconductors were 8% off HSE06's."}, "notes": ["A carrier's mass is the harmonic mean over directions.", "The distance to the next band is the least at one k-point, among the states within 0.1 eV of the edge.", "The remaining notes are on the crystal's structure and ground state.", "The gap in r²SCAN is typically 20 to 30% too narrow, by our tests."], "values": {"electron_mass_mₑ": 0.44, "electron_masses_by_direction_mₑ": {"along c": 0.41, "along a": 0.45, "along b": 0.46}, "electron_density_of_states_mass_mₑ": 0.43, "effective_density_of_conduction_states_at_300_K_per_cm3": 7.1e+18, "conduction_bottom_at": "Γ", "distance_to_the_next_conduction_band_eV": 1.48, "hole_mass_mₑ": 3.1, "hole_masses_by_direction_mₑ": {"along b": 2.5, "along c": 3.5, "along a": 3.7}, "hole_density_of_states_mass_mₑ": 4.4, "effective_density_of_valence_states_at_300_K_per_cm3": 2.3e+20, "valence_top_at": "Γ", "distance_to_the_next_valence_band_eV": 0.0}, "structure": {"origin_choice": 2, "cell": {"a": 7.673, "b": 7.904, "c": 18.361}, "sites": [["Ba", "8a", 0.125, 0.125, 0.125], ["Sb", "16g", 0.125, 0.125, 0.5399], ["O", "16e", 0.4635, 0.125, 0.125], ["O", "32h", 0.0871, 0.3761, 0.0252]], "relaxed_in": "r²SCAN", "starting_structure": "a guess, made by putting other elements into another crystal's structure, and relaxing or resizing it with learned potentials"}, "ground_state": {"method": "r²SCAN", "program": "dft", "energy_above_hull_meV_per_atom": 51, "magnetic_order": "none"}, "notes_on_the_results": {"notes": ["The remaining notes are on the crystal's structure and ground state.", "The crystal lies 51 meV per atom above another structure of this formula, a measured one (COD 2009658) in space group P-31m."]}, "run_times": {"this_property": ["r²SCAN single point with band energies, 6 runs (18 atoms, 32 k-points): from 11 s (bands at 43 k-points) to 31 s (bands at 262 k-points) on 16 vCPUs, summing to 1.9 min.", "BoltzTraP2, band interpolation and Boltzmann transport (18 atoms, 9 bands, 578 irreducible k-points): 18 s on 4 vCPUs (AMD EPYC).", "Together these used 32 vCPU-minutes."]}}